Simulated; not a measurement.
{"material": "amorphous SiO₂/largely crystalline HfO₂ with an oxide layer of 75% P and 25% Zr", "family": "dipole layers between amorphous silica and largely crystalline hafnia", "design": {"dopant": "Zr", "codopant": "P", "share": 75}, "added_cations_1e14_per_cm2": {"P": 5.44, "Zr": 1.81}, "method": "Learned potentials made this structure. NEP89 quenched the two films, and PET-MAD relaxed them, and then, with every mass set to 25 u, melted the middle of the stack at 5000 K, held it at 3200 K for 4.5 ps, cooled it to 1400 K in 9 ps and then to 100 K, and relaxed it. r²SCAN at 500 eV (PAW, Γ point, dipole correction) then relaxed it for up to 12 steps, towards 0.12 eV/Å. Atoms tagged 0 stayed where the potentials put them, and those tagged 2 moved as one body. The undoped stacks' and crystalline oxides' values were calculated beforehand in the DFT code, with the same PAW files. A threshold shift is the vacuum step of a blank, which is the same stack with a layer of HfO₂, less this stack's. In trials with P alone, no chain of bonds joined the silica to the hafnia in 3 of 16 cells. The shift of such a cell is that of two separate faces with the oxide between them, and not of a bonded gate stack.", "check_against_measurements": "This method missed its check: for six elements, differences between mean shifts were 0.32 V off, where 0.25 was allowed and predicting no change gives 0.44. That supports a large change's direction, and not its size. The other quantities are unchecked. No measured shift was compared for P. No measured shift was compared for Zr.", "limits": "There is no silicon channel, gate metal or fixed charge, and the layer was put at the interface by hand. The potentials have no explicit long-range electrostatics. PET-MAD's energies favour large dipoles more than r²SCAN's do, so it probably exaggerates differences between layers. The slab's free faces can set its gap. The melt's height is fixed by an assumed volume for each oxide, which the added thickness mostly repeats.", "note": "This is one small glass. Its step scatters from glass to glass by 0.6 to 1.2 V, depending on the layer, so only the mean of many is a prediction. A state's shares are as the DFT code divides it among the atoms, and another division would give other shares.", "zero_of_the_shifts": "The blank only adds HfO₂ to HfO₂, which should shift nothing, yet its vacuum step lies 0.26 ± 0.05 V from that of the stack with no layer, for an unknown cause. So the zero of these shifts is unsure by about that much, and those from the blank were mostly more negative than the measured ones.", "threshold_shift_of_all_cells_V": {"mean": -0.471, "standard_error": 0.108, "cells": 128, "mean_from_the_stack_with_no_layer": -0.206}, "r2SCAN": {"vacuum_step_hafnia_less_silica_eV": -1.642, "slab_gap_eV": 4.29, "highest_filled_state_shares": {"O": 0.96, "Si": 0.03, "Hf": 0.0, "P": 0.0, "Zr": 0.02}, "lowest_empty_state_shares": {"O": 0.38, "Si": 0.0, "Hf": 0.6, "P": 0.01, "Zr": 0.01}, "threshold_shift_V": 1.095, "largest_force_left_eV_per_angstrom": 0.053, "dopants": {"P": {"effective_coordination_number": 3.91, "oxygen_bond_angstrom": 1.536, "share_of_its_oxygens_on_Si": 0.14, "share_of_its_oxygens_on_Hf": 0.73}, "Zr": {"effective_coordination_number": 4.49, "oxygen_bond_angstrom": 2.012, "share_of_its_oxygens_on_Si": 0.7, "share_of_its_oxygens_on_Hf": 0.2}}, "Si_O_Si_bridges": 43, "oxygens_on_one_Si": 10, "O_O_bonds": 0}, "structure_from_the_learned_potentials": {"cell_angstrom": [10.5, 10.5, 30.0], "elements": "O O Si Si O O O O O Si O O O Si Si Si O O Si O Si O O Si O Si O Si O O O O O O O Si Si O Si O Si Si Si O O O Si Si O Si O O O O Si O O Si O O O O O O Si O O O O O Si O Hf O O O O Hf Hf Hf O O O O O Hf O Hf O Hf O O O O Hf Hf O O Hf O O O Hf Hf Hf O O O O Hf O O Hf O O Hf Hf O O O O O O O O Hf O Hf O O O O Hf O O O Hf Hf O Hf O O Hf O P P O P Zr O O P O P O O O O O O O O O O O O Zr O O P O", "tags": "010111000101001111101011001110110110000000100001010000011011101101010011221212221111212121112222121211121222112221121122122111121112122122211212111111111111111111111111111", "positions_angstrom": [[4.548, 9.423, 6.243], [9.899, 3.626, 9.203], [1.286, 8.733, 8.852], [0.345, 2.417, 9.729], [4.213, 2.191, 13.8], [3.897, 1.533, 11.157], [8.358, 1.677, 8.413], [8.595, 7.397, 7.706], [8.01, 4.345, 7.518], [4.829, 5.479, 9.963], [7.079, 8.586, 5.753], [9.883, 1.373, 10.497], [4.397, 6.359, 8.63], [4.321, 5.8, 7.133], [7.111, 0.331, 13.507], [4.19, 1.001, 12.686], [9.237, 8.86, 10.01], [8.791, 6.285, 10.066], [3.981, 6.258, 12.716], [0.946, 1.65, 8.395], [9.376, 7.456, 9.14], [2.76, 8.645, 8.164], [5.939, 1.495, 9.648], [3.521, 3.638, 13.909], [8.089, 6.135, 5.527], [7.242, 4.876, 6.174], [7.994, 1.15, 12.441], [4.487, 2.262, 9.742], [5.622, 0.312, 12.895], [6.336, 0.711, 5.271], [7.78, 5.846, 12.585], [4.381, 4.716, 13.116], [6.229, 2.314, 7.31], [7.555, 9.369, 13.895], [2.043, 3.422, 13.384], [0.662, 1.818, 6.784], [0.393, 9.435, 6.177], [3.767, 2.085, 8.245], [6.037, 2.273, 5.713], [2.039, 2.406, 6.208], [8.977, 3.139, 7.982], [6.831, 1.205, 8.311], [9.555, 1.161, 12.053], [0.237, 0.528, 5.878], [6.647, 10.227, 7.69], [4.456, 2.57, 5.572], [3.451, 2.866, 6.827], [10.38, 9.058, 11.172], [1.895, 8.942, 5.735], [0.764, 3.517, 12.421], [9.952, 2.892, 6.699], [6.951, 3.549, 5.201], [3.434, 4.455, 7.11], [9.718, 8.455, 5.584], [8.378, 7.651, 6.119], [4.453, 3.875, 9.946], [1.256, 3.13, 10.887], [3.227, 8.516, 6.59], [10.13, 10.182, 12.309], [0.136, 4.952, 12.739], [3.122, 10.308, 13.246], [3.613, 6.975, 6.263], [6.411, 5.462, 10.228], [6.929, 7.814, 11.419], [6.135, 9.835, 6.192], [4.059, 6.293, 11.113], [0.512, 7.299, 9.028], [10.446, 7.695, 12.018], [0.296, 9.447, 7.79], [5.799, 5.492, 6.567], [7.51, 6.337, 11.052], [1.266, 9.406, 10.331], [1.478, 0.087, 23.269], [5.313, 8.841, 22.79], [0.235, 2.182, 18.459], [0.11, 0.091, 24.742], [0.751, 5.373, 18.892], [9.315, 1.837, 24.37], [1.477, 7.087, 23.268], [9.315, 8.836, 24.372], [1.278, 3.852, 16.62], [9.383, 7.064, 20.65], [1.032, 0.016, 20.947], [6.585, 9.033, 19.221], [5.358, 7.09, 24.748], [7.795, 7.461, 19.454], [8.17, 0.087, 24.798], [5.66, 5.25, 20.477], [2.59, 1.837, 22.986], [10.376, 5.284, 20.75], [7.847, 0.522, 17.275], [1.532, 0.835, 14.804], [0.11, 7.09, 24.743], [8.169, 3.588, 24.796], [4.062, 8.836, 24.373], [6.726, 7.087, 23.274], [6.96, 5.797, 19.07], [0.062, 5.343, 22.785], [1.113, 8.355, 16.544], [7.838, 1.838, 22.986], [9.204, 9.333, 19.529], [3.978, 0.101, 21.252], [5.065, 1.684, 20.81], [1.477, 3.587, 23.269], [0.345, 8.665, 20.397], [8.169, 7.086, 24.799], [5.358, 0.089, 24.747], [7.839, 5.338, 22.985], [3.893, 7.766, 19.773], [5.044, 9.056, 20.624], [7.84, 8.837, 22.986], [5.358, 3.589, 24.748], [4.062, 5.337, 24.374], [1.051, 3.596, 21.162], [3.556, 2.09, 19.416], [4.063, 1.836, 24.375], [7.771, 0.224, 19.37], [6.398, 7.181, 21.14], [0.063, 8.842, 22.786], [5.312, 5.342, 22.791], [4.722, 1.897, 17.201], [0.11, 3.589, 24.741], [2.917, 3.588, 24.796], [1.271, 8.106, 18.542], [0.128, 10.009, 16.769], [0.701, 1.331, 16.606], [6.219, 3.486, 21.179], [6.727, 0.086, 23.275], [4.414, 10.344, 18.668], [10.246, 2.342, 12.902], [8.891, 1.401, 20.446], [2.918, 0.087, 24.797], [10.071, 4.094, 17.958], [0.062, 1.842, 22.784], [2.591, 8.838, 22.982], [9.19, 4.1, 19.714], [9.314, 5.337, 24.371], [6.726, 3.588, 23.274], [5.311, 1.843, 22.79], [2.634, 6.354, 19.379], [1.401, 6.931, 21.039], [2.917, 7.087, 24.796], [0.23, 1.832, 20.55], [2.59, 5.338, 22.984], [2.188, 9.977, 14.462], [7.881, 1.63, 16.259], [3.728, 5.071, 20.297], [3.729, 1.1, 18.253], [0.606, 6.709, 13.528], [2.813, 9.372, 15.76], [1.679, 6.177, 15.646], [8.758, 6.705, 16.251], [9.113, 5.239, 16.602], [5.838, 2.773, 17.907], [6.995, 2.858, 16.814], [2.464, 6.573, 13.095], [2.459, 0.968, 17.463], [3.405, 4.225, 15.452], [4.961, 7.239, 13.513], [6.535, 0.234, 21.074], [10.002, 7.338, 15.499], [1.158, 8.87, 14.194], [8.645, 7.5, 17.544], [7.575, 6.778, 15.326], [5.359, 4.061, 18.397], [7.234, 1.273, 14.923], [6.906, 7.499, 13.42], [6.371, 1.867, 19.038], [3.059, 5.513, 17.534], [2.338, 4.961, 16.323], [9.29, 2.226, 16.131]]}, "structure_after_r2SCAN": {"cell_angstrom": [10.5, 10.5, 30.0], "elements": "O O Si Si O O O O O Si O O O Si Si Si O O Si O Si O O Si O Si O Si O O O O O O O Si Si O Si O Si Si Si O O O Si Si O Si O O O O Si O O Si O O O O O O Si O O O O O Si O Hf O O O O Hf Hf Hf O O O O O Hf O Hf O Hf O O O O Hf Hf O O Hf O O O Hf Hf Hf O O O O Hf O O Hf O O Hf Hf O O O O O O O O Hf O Hf O O O O Hf O O O Hf Hf O Hf O O Hf O P P O P Zr O O P O P O O O O O O O O O O O O Zr O O P O", "tags": "010111000101001111101011001110110110000000100001010000011011101101010011221212221111212121112222121211121222112221121122122111121112122122211212111111111111111111111111111", "positions_angstrom": [[4.548, 9.423, 6.243], [9.893, 3.611, 9.214], [1.286, 8.733, 8.852], [0.348, 2.403, 9.718], [4.234, 2.087, 13.726], [3.874, 1.49, 11.105], [8.358, 1.677, 8.413], [8.595, 7.397, 7.706], [8.01, 4.345, 7.518], [4.854, 5.452, 9.933], [7.079, 8.586, 5.753], [9.915, 1.328, 10.467], [4.397, 6.359, 8.63], [4.321, 5.8, 7.133], [7.126, 0.264, 13.376], [4.207, 0.911, 12.598], [9.221, 8.837, 10.006], [8.814, 6.24, 10.033], [4.014, 6.182, 12.675], [0.946, 1.65, 8.395], [9.377, 7.438, 9.133], [2.76, 8.645, 8.164], [5.943, 1.507, 9.645], [3.567, 3.548, 13.81], [8.089, 6.135, 5.527], [7.242, 4.876, 6.174], [7.998, 1.102, 12.323], [4.484, 2.255, 9.728], [5.642, 0.222, 12.765], [6.336, 0.711, 5.271], [7.775, 5.785, 12.532], [4.422, 4.622, 13.004], [6.229, 2.314, 7.31], [7.594, 9.318, 13.8], [2.066, 3.356, 13.343], [0.662, 1.818, 6.784], [0.393, 9.435, 6.177], [3.767, 2.085, 8.245], [6.037, 2.273, 5.713], [2.039, 2.406, 6.208], [8.977, 3.139, 7.982], [6.831, 1.205, 8.311], [9.572, 1.104, 12.01], [0.237, 0.528, 5.878], [6.647, 10.227, 7.69], [4.456, 2.57, 5.572], [3.451, 2.866, 6.827], [10.375, 9.012, 11.159], [1.895, 8.942, 5.735], [0.778, 3.436, 12.396], [9.952, 2.892, 6.699], [6.951, 3.549, 5.201], [3.434, 4.455, 7.11], [9.718, 8.455, 5.584], [8.378, 7.651, 6.119], [4.428, 3.864, 9.951], [1.278, 3.087, 10.866], [3.227, 8.516, 6.59], [10.126, 10.126, 12.301], [0.106, 4.852, 12.695], [3.179, 10.18, 13.14], [3.613, 6.975, 6.263], [6.442, 5.384, 10.152], [6.916, 7.739, 11.352], [6.135, 9.835, 6.192], [4.15, 6.31, 11.087], [0.512, 7.299, 9.028], [10.429, 7.625, 11.962], [0.296, 9.447, 7.79], [5.799, 5.492, 6.567], [7.519, 6.264, 10.994], [1.262, 9.388, 10.337], [1.458, -0.072, 23.08], [5.293, 8.682, 22.601], [0.276, 2.056, 18.286], [0.09, -0.068, 24.553], [0.748, 5.229, 18.723], [9.295, 1.678, 24.181], [1.458, 6.928, 23.079], [9.295, 8.676, 24.183], [1.316, 3.73, 16.458], [9.371, 6.914, 20.493], [1.018, -0.135, 20.775], [6.58, 8.886, 19.017], [5.338, 6.931, 24.559], [7.795, 7.324, 19.288], [8.15, -0.072, 24.609], [5.663, 5.101, 20.276], [2.57, 1.678, 22.797], [10.349, 5.129, 20.559], [7.879, 0.451, 17.098], [1.587, 0.717, 14.658], [0.091, 6.931, 24.554], [8.15, 3.428, 24.608], [4.043, 8.676, 24.184], [6.707, 6.928, 23.085], [7.001, 5.647, 18.893], [0.043, 5.184, 22.596], [1.124, 8.25, 16.407], [7.818, 1.678, 22.797], [9.182, 9.191, 19.38], [3.975, -0.055, 21.075], [5.05, 1.525, 20.623], [1.458, 3.428, 23.08], [0.315, 8.516, 20.239], [8.15, 6.927, 24.61], [5.339, -0.07, 24.558], [7.819, 5.179, 22.796], [3.874, 7.664, 19.546], [5.046, 8.905, 20.432], [7.821, 8.677, 22.797], [5.339, 3.43, 24.559], [4.042, 5.177, 24.185], [1.031, 3.444, 20.976], [3.551, 1.991, 19.229], [4.043, 1.677, 24.186], [7.76, 0.084, 19.172], [6.38, 7.037, 20.949], [0.044, 8.682, 22.597], [5.292, 5.183, 22.602], [4.739, 1.806, 17.015], [0.09, 3.429, 24.552], [2.898, 3.429, 24.608], [1.25, 7.976, 18.391], [0.149, 9.914, 16.625], [0.721, 1.225, 16.431], [6.198, 3.341, 20.993], [6.708, -0.073, 23.086], [4.462, 10.275, 18.498], [10.276, 2.253, 12.889], [8.894, 1.268, 20.221], [2.898, -0.072, 24.608], [10.081, 3.955, 17.764], [0.043, 1.683, 22.595], [2.572, 8.678, 22.793], [9.18, 3.958, 19.502], [9.294, 5.178, 24.182], [6.706, 3.428, 23.085], [5.292, 1.683, 22.601], [2.62, 6.23, 19.226], [1.383, 6.774, 20.87], [2.897, 6.928, 24.607], [0.233, 1.677, 20.36], [2.57, 5.178, 22.795], [2.238, 9.854, 14.347], [7.9, 1.572, 16.095], [3.726, 4.962, 20.137], [3.748, 1.009, 18.064], [0.617, 6.602, 13.435], [2.853, 9.247, 15.644], [1.675, 6.061, 15.515], [8.787, 6.596, 16.108], [9.165, 5.129, 16.393], [5.846, 2.674, 17.743], [7.014, 2.789, 16.667], [2.476, 6.434, 13.003], [2.487, 0.846, 17.272], [3.469, 4.154, 15.344], [4.965, 7.16, 13.516], [6.531, 0.09, 20.877], [10.005, 7.262, 15.343], [1.205, 8.756, 14.073], [8.717, 7.36, 17.422], [7.57, 6.703, 15.239], [5.35, 3.959, 18.221], [7.232, 1.228, 14.774], [6.903, 7.451, 13.346], [6.382, 1.76, 18.859], [3.062, 5.42, 17.395], [2.359, 4.854, 16.183], [9.308, 2.17, 15.974]]}, "run_times": ["melt and quench of 2 cells with the learned potential PET-MAD, 64 runs (171 atoms): 2,041 to 5,690 s each on 4 vCPUs (AMD EPYC, Intel Xeon).", "r²SCAN relaxation, 128 runs (171 atoms): 149 to 889 s each on 16 vCPUs (AMD EPYC, Intel Xeon).", "HSE06 single point, 4 runs (171 atoms): 454 to 640 s each on 16 vCPUs (AMD EPYC, Intel Xeon)."]}